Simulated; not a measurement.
{"formula": "YScZn", "space_group": "I4mm", "property": "altermagnetism and spin splitting", "method": {"name": "r²SCAN", "program": "dft", "known_error": "Its classing of a given order agreed with a second analysis for all 137 antiferromagnets in our tests, so it is as sure as the calculated order and structure."}, "caution": "The crystal's structure or ground state is in some doubt; see the notes after the results.", "values": {"is_altermagnet": false, "largest_spin_moment_within_a_sphere_μB": 0.18}, "structure": {"cell": {"a": 3.447, "c": 11.848}, "sites": [["Y", "2a", 0, 0, 0], ["Sc", "2a", 0, 0, 0.2897], ["Zn", "2a", 0, 0, 0.6623]], "relaxed_in": "r²SCAN", "starting_structure": "a calculated one from the Alexandria database"}, "ground_state": {"method": "r²SCAN", "program": "dft", "energy_above_hull_meV_per_atom": 57, "magnetic_order": "antiferromagnetic"}, "notes_on_the_results": {"notes": ["In the calculated order, spins are opposed in half of the Sc–Sc pairs at 3.45 Å and in half of the Y–Y pairs at 3.45 Å. The real crystal's pattern can be another.", "It isn't an altermagnet, since a translation takes one spin's atoms to the other's, which makes the two spins' bands the same at every k-point. None of the orders that were searched is one.", "The remaining notes are on the crystal's structure and ground state.", "Another structure of this formula, one from OQMD in space group Pnma, lies 53 meV per atom below the crystal.", "DFT often gives a metal weak moments that the real one lacks, so this one's may not be real."]}}